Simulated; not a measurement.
{"formula": "Fr2ThF6", "space_group": "Immm", "property": "refractive index and optical absorption", "method": {"name": "r²SCAN by independent particles, moved to HSE06's gap, without excitons, local fields, phonons or spin–orbit coupling", "program": "dft", "known_error": "In our tests on 54 crystals with direct gaps over 1.2 eV, it missed the refractive index measured below the gap by 3% on average, while Abbe numbers were about a quarter too high, and absorption near the edge was often only half the measured."}, "notes": ["The onsets rest on HSE06's gap, which is too narrow in such halides, and leave out excitons, which lower a real edge and so take back part of that error. In our tests on five, that gap lay from 1.5 eV under the measured edge of absorption to 0.3 above it.", "The remaining notes are on the crystal's structure and ground state.", "Nearly all the compounds of Fr from which the hull is built are copies of like elements' compounds, so a missing competing phase is likelier than usual.", "The gap of a halide in r²SCAN is typically 25 to 35% too narrow, by our tests.", "With spin–orbit coupling a gap in r²SCAN is usually too narrow, so it needn't be nearer the real one than the gap without."], "caution": "Some of these results are doubtful; see the notes after them.", "structure": {"cell": {"a": 4.225, "b": 7.08, "c": 13.698}, "sites": [["Fr", "4i", 0, 0, 0.3336], ["Th", "2a", 0, 0, 0], ["F", "4h", 0, 0.3241, 0.5], ["F", "8l", 0, 0.198, 0.1302]], "relaxed_in": "r²SCAN", "starting_structure": "a guess, made by putting other elements into another crystal's structure, with its cell estimated from like compounds, by learned potentials and a fit to DFT's volumes"}, "values": {"refractive_index_at_long_wavelengths": 1.53, "electronic_permittivity": 2.35, "refractive_index_at_589_nm": 1.54, "refractive_index_at_589_nm_by_polarisation": {"along a": 1.54, "along b": 1.54, "along c": 1.55}, "birefringence_at_long_wavelengths": 0.008, "birefringence_at_589_nm": 0.008, "abbe_number": 81, "onset_of_direct_absorption_at_1_per_μm_eV": 8.45, "onset_above_band_gap_eV": 0.52, "onset_of_direct_absorption_at_10_per_μm_eV": 9.06, "direct_absorption_at_589_nm_per_μm": 0, "efficiency_of_an_ideal_solar_cell_0.5_μm_thick_by_direct_absorption_percent": 0.0}, "ground_state": {"method": "r²SCAN", "program": "dft", "energy_above_hull_meV_per_atom": 15, "magnetic_order": "none"}, "notes_on_the_results": {"notes": ["Every transition is moved up by 1.26 eV, which makes the least direct gap 8.16 eV, as in HSE06. The band gap in HSE06 is 7.93 eV, and without phonons nothing is absorbed between the two.", "The transition across r²SCAN's least direct gap, at Γ, is weak: its Kane energy 2|p|²/m is 0.04 eV, as a mean over polarisations (0.00 along a, 0.12 along b and 0.00 along c). The first transition at that point whose mean Kane energy is 1 eV or more lies 0.32 eV higher.", "Some polarisation reaches 1 per μm at 8.38 eV, and at 8.49 eV all of them do, a spread of 0.11 eV. By axis, it is first reached at 8.49 eV along a, 8.44 eV along b and 8.38 eV along c.", "Up to 15 eV, the mean ε₂, smoothed by 0.1 eV, has peaks of 1.8 at 9.4 eV, 3.3 at 11.9 eV and 2.6 at 13.6 eV.", "Spin–orbit coupling, which is left out, narrows the least direct gap by 0.22 eV, and may move the onsets by as much.", "The remaining notes are on the crystal's structure and ground state.", "The crystal lies 15 meV per atom above another structure of this formula, one built by analogy with a form of Rb₂ThF₆, in space group P-62m."]}, "run_times": {"this_property": ["HSE06 single point with band energies (9 atoms, 36 k-points, bands at 3 k-points): 7 s on 16 vCPUs (AMD EPYC).", "r²SCAN single point with independent-particle optics, 2 runs (9 atoms, 80 k-points): 58 s (1 k-point for the optics, 40 empty bands) and 4.6 min (57 empty bands, k·p interpolation between the k-points) on 4 vCPUs (Intel Xeon).", "Together these used 24 vCPU-minutes."]}}